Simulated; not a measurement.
{"formula": "MoZnSn4", "space_group": "I4/mcm", "property": "orbital make-up of the electronic states", "method": {"name": "r²SCAN, with Löwdin's projections of the states", "program": "our DFT code", "known_error": "In our tests on 61 crystals, our DFT code and VASP agreed within 0.05 eV on a centre and 1 point on a share nine times in ten, but another choice of orbitals often changes a share by 10 to 60% of itself, and typically moves a centre by 0.1 eV, or by 0.3 for an early metal's d and 0.7 for a metal's p."}, "notes": ["Our DFT code projects the states on free atoms' orbitals, made orthogonal by Löwdin's method, and our own script averages over energy, so counts and shares are approximate.", "A shell's centre is the mean energy of the middle 80% of its filled states, over all its element's atoms, and its marks are the means around their 10% and 90% points. Its count includes its share of the bonds, so a formally empty shell has one too.", "In our tests against measurement (in arXiv:1505.05245 and arXiv:2007.11150), r²SCAN put the d states of Zn and Cd 1.6 to 3.2 eV too high.", "Energies are from the Fermi level, and states are counted down to −17 eV. A shell may have gaps between its marks, so its centre is a mean and needn't be a level. Weight in a distant band can pull a mark far out, and the centre too.", "Densities of states are of both spins, and are converged to about 5%, except beside narrow peaks and in dips. Those at the Fermi level are averaged over about 0.1 eV, so beside a steep edge they take in its tail.", "The rest of the states lies in shells that aren't named, such as most elements' outer s, or in no orbital, as between the atoms. Most metals' empty p shells aren't projected on, so their neighbours' counts and shares take in part of that weight.", "These states are calculated without spin–orbit coupling, which would split Sn 5p.", "The remaining notes are on the crystal's structure and ground state.", "r²SCAN puts grey tin, the reference for Sn, about 0.1 eV per atom too far below white tin, the metal (against the real difference in Mehl et al., arXiv:2010.07168). So a metal's formation energy can be about 0.1 eV too high for each Sn atom, as our fit to measured intermetallics also finds, with a wide scatter. That changes its energy above the hull only where elemental Sn is a competing phase."], "caution": "The crystal's structure or ground state is in some doubt; see the notes after the results.", "structure": {"cell": {"a": 7.035, "c": 10.738}, "sites": [["Mo", "4a", 0, 0, 0.25], ["Zn", "4c", 0, 0, 0], ["Sn", "16l", 0.1552, 0.6552, 0.1423]], "relaxed_in": "r²SCAN", "starting_structure": "a calculated one from the Alexandria database"}, "values": {"filled_shells": {"Mo 4d": {"electrons_per_atom": 5.7, "centre_eV": -1.66, "lower_mark_eV": -5.0, "upper_mark_eV": -0.4}, "Zn 3d": {"electrons_per_atom": 10.0, "centre_eV": -7.07, "lower_mark_eV": -7.3, "upper_mark_eV": -6.7}, "Sn 5s": {"electrons_per_atom": 1.5, "centre_eV": -6.94, "lower_mark_eV": -10.1, "upper_mark_eV": -2.6}, "Sn 5p": {"electrons_per_atom": 2.6, "centre_eV": -3.08, "lower_mark_eV": -8.0, "upper_mark_eV": -0.6}}, "states_at_the_fermi_level_per_eV_per_atom": 0.61, "mean_states_per_eV_per_atom_in_ranges_from_the_fermi_level": {"−1.5 to 0 eV": 0.78, "−0.3 to 0 eV": 0.66, "0 to 0.3 eV": 0.47, "0 to 1.5 eV": 0.23}, "shares_at_the_fermi_level_percent": {"Mo 4d": 45, "Sn 5p": 41, "Sn 5s": 5, "Zn 3d": 1, "the rest": 8}, "states_at_the_fermi_level_per_eV_per_atom_of_its_element": {"Mo 4d": 1.67, "Zn 3d": 0.02, "Sn 5s": 0.047, "Sn 5p": 0.38}}, "ground_state": {"method": "r²SCAN", "program": "our DFT code", "energy_above_hull_meV_per_atom": 101, "magnetic_order": "ferromagnetic", "kind_of_order_is_decided_in_this_method": false}, "notes_on_the_results": {"notes": ["Within 1.5 eV of the Fermi level the density of states, per eV and atom and averaged over about 0.1 eV, is highest (1.12) at −1.05 eV. It stays above half of that from −1.73 to +0.08 eV, which reaches beyond those 1.5 eV. Within 1.5 eV of the Fermi level it is lowest (0.086) at +1.25 eV.", "The remaining notes are on the crystal's structure and ground state.", "The magnetic order is undecided, since the lowest states are too close to rank with confidence. DFT often gives a metal weak moments that the real one lacks, so this one's may not be real."]}, "run_times": {"this_property": ["Our DFT code, r²SCAN single point with density of states (12 atoms, 7×7×7 k-mesh, 12×12×12 k-mesh for the density of states, spin-polarised): 66 s on 16 vCPUs (AMD EPYC)."]}}